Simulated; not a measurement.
{"formula": "Na6IF12", "space_group": "R-3", "property": "plasma frequency and Fermi velocity", "method": {"name": "r²SCAN", "program": "The DFT code and BoltzTraP2 26.3.1", "known_error": "In our tests on 28 metals, its plasma frequencies missed the measured ones by 13% in the median and were mostly too high, most of all in the magnets Fe and FeSn, at 1.7 and 2.6 times the measured."}, "notes": ["BoltzTraP2 interpolated the bands from 376 irreducible k-points. The sums over the Fermi surface are at 300 K, without spin–orbit coupling. The plasma frequency is Drude's, unscreened. All electrons are taken to have one mean free path λ, which isn't calculated. Correlations that make electrons heavier are left out.", "These are the figures of the magnetic order that is given, and can change much with that order.", "The remaining notes are on the crystal's structure and ground state.", "Without a U, r²SCAN can turn an insulating oxide or halide with moments into a metal.", "r²SCAN can give a metal moments that are too large, or that the real one lacks, and can choose the wrong order."], "caution": "Some of these results are doubtful; see the notes after them.", "values": {"plasma_frequency_eV": 0.19, "rms_fermi_velocity_1e5_m_per_s": 0.45, "resistivity_times_mean_free_path_1e-16_ohm_m2": 792, "lowest_plasma_frequency_eV": 0.18, "highest_plasma_frequency_eV": 0.23, "resistivity_times_mean_free_path_along_best_axis_1e-16_ohm_m2": 608, "resistivity_times_mean_free_path_along_worst_axis_1e-16_ohm_m2": 933, "spin_polarisation_of_current_percent": -99}, "structure": {"cell": {"a": 9.977, "c": 9.764}, "sites": [["Na", "18f", 0.0013, 0.2233, 0.6155], ["I", "3a", 0, 0, 0], ["F", "18f", -0.001, 0.2202, 0.3872], ["F", "18f", 0.0033, 0.1589, 0.8851]], "relaxed_in": "r²SCAN", "starting_structure": "a calculated one from the Alexandria database"}, "ground_state": {"method": "r²SCAN", "program": "dft", "energy_above_hull_meV_per_atom": 108, "magnetic_order": "ferromagnetic", "kind_of_order_is_decided_in_this_method": false}, "notes_on_the_results": {"notes": ["The plasma frequency is 0.18 eV in the ab plane and 0.23 along c, with a root mean square of 0.19.", "The resistivity times λ is 933 × 10⁻¹⁶ Ω m² in the ab plane and 608 along c, with a harmonic mean of 792.", "The mean plasma frequency is 0.01 eV for the majority spin and 0.19 eV for the minority spin, which add in squares. In these sums the two spins have 0.00 and 0.10 states per eV and atom. With one relaxation time, the current's spin polarisation is 99%, in favour of the minority spin.", "A plasma frequency under 0.2 eV may be mostly the k-mesh's noise.", "The remaining notes are on the crystal's structure and ground state.", "The magnetic order is undecided, since a rougher run with opposed spins, which are slight within the atomic spheres, ended near or below parallel spins and wasn't followed up.", "The ground state's Fermi level lies about 0.1 eV below a gap of about 4.3 eV, with 1 hole between them for every 19 atoms."]}, "run_times": {"this_property": ["r²SCAN single point with band energies, 5 runs (19 atoms, 320 k-points, spin-polarised): from 39 s (bands at 50 k-points) to 2.3 min (bands at 320 k-points) on 16 vCPUs (Intel Xeon), summing to 6.3 min.", "BoltzTraP2, band interpolation and Boltzmann transport, 3 runs (19 atoms, 24 bands): from 7 s (50 irreducible k-points) to 10 s (376 irreducible k-points) on 4 vCPUs (AMD EPYC), summing to 26 s.", "Together these used 1.7 vCPU-hours."]}}